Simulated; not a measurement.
{"property": "binding of a point defect to a dislocation", "host": "GaN", "host_structure": "wurtzite", "dislocation": "threading edge (a-type) dislocation", "burgers_vector": "1/3⟨11-20⟩, 3.18 Å long", "line": "[0001]", "glide_plane": "{1-100}", "form": "8 ring (rings as seen along the line), which in r²SCAN lies 0.12 eV/Å above the lowest form found", "defect": "Cr in place of Ga", "series": ["Substitutes for Ga, and its vacancy, at the threading edge (a-type) dislocation (8 ring) in GaN, by defect", "Cr in place of Ga at the dislocations of GaN, by dislocation"], "definition": "The defect's energy in the perfect crystal less that at its best place found at the core, each over the same cell without it, so that a positive value means attraction. The defect is defined by the atoms added and removed, and may take any shape. The main value has the Fermi level at the middle of each method's own gap, and on each side the charge that HSE06 makes stable there, among those found. The cores' own bands keep their filling.", "cell": "A periodic cell of 680 atoms, 10.4 Å long along the line, has two straight dislocations of opposite sign. Each lies 18 Å from the nearest other, and the cell was strained to cancel its mean stress, except along the line. One dislocation takes the defect.", "method": "Plane-wave PAW DFT in our DFT code, at 0 K, with no vibrations or spin–orbit coupling. Every run has a cutoff of 330 eV (the middle of its fade, and below the program's default for many elements) and Gaussian smearing of 0.01 eV. r²SCAN relaxed the structures, at its own lattice. The values in HSE06 and a dielectric-dependent r²SCAN hybrid (18.4% exact exchange, which is 1/ε∞ in r²SCAN) are single points on those. Each supercell's energy follows our DFT code's search for lower electronic states, magnetic ones included. The reference is a perfect supercell of 672 atoms with the same length along the line. Forces are under 0.02 eV/Å, at the k-point (¼, ¼, ¼). Charged cells have Kumagai and Oba's correction, with r²SCAN's static permittivity (a mean of 9.9), and the two cells are aligned by the potential at the atoms farthest from the cores. A charge counts only where our own test finds its carriers bound to the defect, and not spread through the cell or along a core. A carrier that only a hybrid's own relaxation would trap is missed.", "search": "At the core the learned potential PET-OMat made 61 relaxations, from unlike sites and from random leaps. At each charge of the main search another learned potential relaxed 41 starts. DFT relaxed 21 structures: the lowest of those and some sites picked for their strain or bonding, and at other charges its own lowest. The perfect crystal was searched likewise, with 3 in DFT.", "known_errors": "This kind of calculation missed its small check against measurements. In Si, r²SCAN binds neutral O 44% and neutral B 90% more strongly than measured, and neutral Au 53% more weakly, though measurements average over sites. A weaker check of sites, mostly against images of nitride alloys, passed with 9 of 10: in eight cases in GaN, AlN and diamond (four from one experiment) r²SCAN puts the solute on the observed side of the core, as its size alone would, and in GaN it picks the dislocation that gathers more Al, but not the one that gathers more Mg. Binding energies in other hosts, and the charge levels, are unchecked. In 15 repeats, a cell with 1.8 times the atoms changed r²SCAN's binding by 0.025 eV (3%) on average, and by up to 0.08 eV (20%) for a charged dopant in GaAs. In 5, a longer line changed it by 0.016 eV (1%) on average. In 29 random cases, two searches from different seeds, one twice as wide and neither with exchanges of atoms, gave main values within 0.05 eV in 25. For a vacancy and an interstitial in SiC they differed by 0.6 and 0.7 eV (19 and 66%). In 6 cases the energy at some charge differed by over 0.1 eV, so the other charges and the levels are less sure. On 67 bindings in 14 semiconductors, r²SCAN in VASP differed by 0.024 eV (2%) on average, and at most by 0.18 eV (43%), for Cu in InP. That leaves out five in which VASP ended in another spin state, and those in which it gave no value. In 58 tests of r²SCAN, PBEsol and RPBE on small cells, these settings gave forces within 0.5% of those at 600 eV with the default cores.", "doubts": ["Some of these results are doubtful; see the notes after them."], "charge": {"at_the_core": 0, "in_the_perfect_crystal": 1}, "binding_energy_eV": {"r²SCAN": 0.81, "HSE06": 0.93, "dielectric-dependent r²SCAN hybrid": 1.02}, "agreement": "All find attraction. They span 0.21 eV, or 23% of their mean size.", "by_charge": {"+2": {"r²SCAN at the core": "4 N at 1.70–1.83 Å, 1.0 μB, but not stable while the clean core is neutral, so the core itself may hold these carriers", "r²SCAN in the perfect crystal": "not calculated"}, "+1": {"r²SCAN at the core": "3 N at 1.72–1.85 Å, 2.0 μB", "r²SCAN in the perfect crystal": "4 N at 1.88–1.89 Å, 2.0 μB", "binding_eV": {"r²SCAN": 0.87, "HSE06": 0.87}}, "0": {"r²SCAN at the core": "3 N at 1.85–1.89 Å, 3.0 μB", "r²SCAN in the perfect crystal": "4 N at 1.96–1.99 Å, 3.0 μB", "binding_eV": {"r²SCAN": 1.44, "HSE06": 1.33}}, "−1": {"r²SCAN at the core": "4 N at 1.96–2.31 Å, 2.0 μB", "r²SCAN in the perfect crystal": "4 N at 2.01–2.08 Å, 4.0 μB, and metastable, as freeing carriers to a band gains 0.34 eV"}, "−2": {"r²SCAN at the core": "4 N at 1.98–2.23 Å, 3.0 μB", "r²SCAN in the perfect crystal": "not calculated"}}, "charge_levels": {"about": "Transitions between the charges that count, in eV above the perfect crystal's valence edge, so with no shallow, hydrogen-like ones. HSE06 has only the charges that r²SCAN makes stable, or nearly so, in or near its gap, at the core or in the crystal. The core's are given only within the window in which the clean core stays neutral, as judged by the clean array's bands and by opening or forming a bond to trap two carriers, with like trials of one. Here it's narrowed by a deeper trap, which separate runs found by relaxing a guest's charged form without the guest.", "r²SCAN": {"crystal's_gap": 2.37, "in_the_perfect_crystal": {"+1/0": 1.82}, "window": [0.5, 2.03], "at_the_core": {"+1/0": 1.24, "0/−1": 1.97}, "binding_eV_with_the_Fermi_level_at_the_window's_ends": [0.87, 1.5]}, "HSE06": {"crystal's_gap": 3.21, "in_the_perfect_crystal": {"+1/0": 2.01, "0/−1": 3.01}, "window": [0.65, 2.76], "at_the_core": {"+1/0": 1.55, "0/−1": 2.57, "−1/−2": 2.67}, "binding_eV_with_the_Fermi_level_at_the_window's_ends": [0.87, 1.62]}}, "by_place": {"about": "r²SCAN's binding at each unlike place that it relaxed, with the charge 0 there and in the perfect crystal.", "columns": ["x from the core's middle (Å)", "y", "the clean site's volume (% over the crystal's)", "nearest atoms", "binding (eV)"], "rows": [[-0.1, -0.3, 6.8, "3 N at 1.85–1.89 Å", 1.44], [2.0, 1.3, 10.7, "4 N at 1.94–2.40 Å", 1.44], [2.6, -0.1, -2.6, "4 N at 1.92–2.24 Å", 1.39], [1.4, -1.4, -8.3, "4 N at 1.72–1.90 Å", 0.99], [-0.1, 2.4, 15.6, "4 N at 1.96–2.25 Å", 0.9], [-12.1, 0.3, -1.0, "4 N at 1.95–1.99 Å", 0.04, "between the dislocations"]]}, "structures_in_r²SCAN": {"about": "Of the main states. Atoms are given in Å from the guest, with z along the line, and at the core y normal to {1-100}. The crystal's nearest neighbours are 1.95 Å apart. A Löwdin charge depends on its basis, and suits only a comparison of the two places.", "clean_core": {"period_ang": 5.18, "in_5.18_ang_of_line": {"rings_of_3_4_5_or_7_atoms": {}, "atoms_without_their_four_usual_neighbours": {"Ga bonded to 3 N": 1, "N bonded to 3 Ga": 1}}, "shortest_and_longest_bonds_ang": {"Ga–N": [1.82, 2.22]}, "least_and_greatest_bond_angle_deg": [90, 129]}, "at_the_core": {"ang_from_the_core's_middle": 0.3, "side": "level with its middle", "clean_site's_Voronoi_volume_percent_over_the_crystal's": 6.8, "clean_site's_neighbours": {"N": 3}, "electron's_potential_energy_at_the_clean_site_over_the_far_atoms'_eV": -0.44, "nearest_atoms": "3 N at 1.85–1.89 Å", "ang_off_its_site": 0.51, "host_atoms_that_moved_over_0.3_bonds": 0, "Lowdin_charge_e": 1.2, "moment_added_to_the_cell_muB": 3.0, "guest's_Hirshfeld_moment_muB": 2.57, "atoms": ["Cr 0.00 0.00 0.00", "N -0.01 -0.14 1.85", "N 1.41 -1.13 -0.53", "N -1.43 -1.11 -0.53", "N 1.89 1.87 -0.44", "Ga 2.68 0.10 0.19", "Ga -2.70 0.13 0.19", "N -1.96 1.91 -0.44", "Ga -0.06 2.76 0.24", "Ga -1.47 -1.08 -2.45", "Ga 1.45 -1.10 -2.45", "N 0.00 -0.11 -3.08", "Ga 1.39 -1.07 2.67", "Ga -1.41 -1.05 2.67", "Ga -1.48 -2.88 0.16", "Ga 1.45 -2.90 0.16", "N 2.73 0.17 2.11", "N -2.75 0.19 2.12", "N -0.04 2.73 2.19"]}, "in_the_perfect_crystal": {"nearest_atoms": "4 N at 1.88–1.89 Å", "ang_off_its_site": 0.02, "host_atoms_that_moved_over_0.3_bonds": 0, "Lowdin_charge_e": 1.35, "moment_added_to_the_cell_muB": 2.0, "guest's_Hirshfeld_moment_muB": 1.85, "charge_correction_eV": 0.06, "atoms": ["Cr 0.00 0.00 0.00", "N -1.54 -0.89 -0.60", "N 0.00 1.78 -0.60", "N 1.54 -0.89 -0.60", "N 0.00 0.00 1.89", "Ga 0.00 1.84 -2.59", "Ga -1.59 -0.92 -2.59", "Ga 1.59 -0.92 -2.59", "Ga -1.61 -0.93 2.60", "Ga 1.61 -0.93 2.60", "Ga 0.00 1.86 2.60", "Ga -1.62 2.76 0.03", "Ga 1.62 2.76 0.03", "Ga -3.20 0.02 0.03", "Ga 3.20 0.02 0.03", "Ga 1.59 -2.78 0.03", "Ga -1.59 -2.78 0.03", "N 0.00 0.00 -3.22"]}}, "notes_on_the_results": {"doubts": ["With the guest replaced by Ga again, the dislocation relaxed up to 0.41 eV below the clean cell in r²SCAN. In every method such a fall is taken off the binding of each state whose core has changed in that way, which the main one's hasn't. A state that is only about halfway there is unsure by the whole fall, and a level includes any difference between its two charges' falls."]}, "run_times": ["r²SCAN relaxation of the host alone in the dipole's cell, with a search for lower electronic states, in our DFT code (680 atoms): 1,029 s on 32 vCPUs (AMD EPYC).", "a search of a defect's sites and shapes, with the learned potential PET-OMat, 2 runs (672 to 680 atoms): 125 to 195 s each on 16 vCPUs (AMD EPYC).", "r²SCAN relaxation of the defect in the dipole's cell, with a search for lower electronic states, in our DFT code, 21 runs (680 atoms): 69 to 208 s each on one H100.", "relaxations with a learned potential, and not DFT, 8 runs (672 to 680 atoms): 6 to 17 s each on one shared H100.", "r²SCAN relaxation of the host after the guest has left, in the dipole's cell, with a search for lower electronic states, in our DFT code, 6 runs (680 atoms): 42 to 60 s each on one H100.", "HSE06 single point of the defect in the dipole's cell, with a search for lower electronic states, in our DFT code, 6 runs (680 atoms): 164 to 364 s each on one H100.", "HSE06 single point of the host alone in the dipole's cell, with a search for lower electronic states, in our DFT code (680 atoms): 77 s on one H200.", "HSE06 single point of the host after the guest has left, in the dipole's cell, with a search for lower electronic states, in our DFT code (680 atoms): 84 s on one H100.", "r²SCAN relaxation of carriers that the clean core traps, in the dipole's cell, with a search for lower electronic states, in our DFT code, 2 runs (680 atoms): 3,060 to 13,334 s each on 32 vCPUs (AMD EPYC).", "r²SCAN relaxation of carriers that the clean core traps, in the dipole's cell, with a search for lower electronic states, in our DFT code, 7 runs (680 atoms): 47 to 89 s each on one H100.", "HSE06 single point of carriers that the clean core traps, in the dipole's cell, with a search for lower electronic states, in our DFT code (680 atoms): 86 s on one H100.", "dielectric-dependent r²SCAN hybrid single point of the defect in the dipole's cell, with a search for lower electronic states, in our DFT code (680 atoms): 209 s on one H100.", "dielectric-dependent r²SCAN hybrid single point of the host alone in the dipole's cell, with a search for lower electronic states, in our DFT code (680 atoms): 110 s on one H100.", "r²SCAN relaxation of the host alone in the perfect supercell, with a search for lower electronic states, in our DFT code (672 atoms): 531 s on 32 vCPUs (AMD EPYC).", "r²SCAN relaxation of the defect in the perfect supercell, with a search for lower electronic states, in our DFT code, 3 runs (672 atoms): 69 to 133 s each on one H100.", "HSE06 single point of the defect in the perfect supercell, with a search for lower electronic states, in our DFT code, 3 runs (672 atoms): 97 to 475 s each on one H100.", "HSE06 single point of the host alone in the perfect supercell, with a search for lower electronic states, in our DFT code (672 atoms): 81 s on one H100.", "dielectric-dependent r²SCAN hybrid single point of the defect in the perfect supercell, with a search for lower electronic states, in our DFT code (672 atoms): 121 s on one H100.", "dielectric-dependent r²SCAN hybrid single point of the host alone in the perfect supercell, with a search for lower electronic states, in our DFT code (672 atoms): 99 s on one H200."]}